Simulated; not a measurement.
{"material": "amorphous Hf₉₃Mg₇ oxynitride with 23% N", "family": "amorphous high-κ oxides", "design": {"base": "Hf", "second": "Mg", "second_percent": 7, "third": null, "third_percent": 0, "fourth": null, "fourth_percent": 0, "nitrogen": 23}, "nominal_atomic_percent": {"Hf": 34.05, "Mg": 2.56, "N": 14.58, "O": 48.8}, "method": "The learned potential PET-MAD-S 1.6 cooled 6 melts of about 96 atoms (starting temperature 4500 K) at 98 to 300 K/ps, with its pressure corrected to DFT's, to 45% of their starting temperature, and then to 300 K in a few ps. r²SCAN+rVV10 then relaxed each glass's atoms and volume at 0 K. Springs kept the hot anions from pairing. So fast a quench leaves more disorder than a real glass has, and the composition may really crystallise or unmix. VASP then calculated the cells in r²SCAN+rVV10 at one k-point, without spin. A cell counts as relaxed if no force is over 0.15 eV/Å. A learned potential proposes how the ions follow a strain or a field, and directions in which it slides are pinned. That can leave one cell's modulus a fifth too high. The moduli are Voigt's averages, an upper bound. Neighbours are counted within 1.32 times the cation's usual distance to its three nearest anions, and their means are over the cations. The mean bond length averages each kind of bond's median. The formation energy is from the elements' crystals and molecules, whose runs had their own cutoff and k-meshes, with no correction. The electrons' responses are plain r²SCAN's. The spectrum is of independent electrons on a finer mesh, with the empty bands raised by HSE06's shift. Tauc's line is fitted where α is 30,000 to 200,000 per cm, and no gap is given where it ends well below the cells' lowest transitions. The index is at 633 nm, from ε∞ in a finite field, with that spectrum's dispersion.", "check_against_measurements": {"summary": "Against measurements on dense films and bulk glasses of oxides and oxynitrides, this method's mean error, and its root-mean-square error in a change, were: density 1% low and 5% (45 cases); Young's modulus 18% low and 21% (29 cases); index 1% high and 3% (34 cases); dielectric constant κ 3% low and 37% (76 cases); Tauc gap 13% low and 23% (31 cases, and 1 with no value). Over amorphous materials of all sorts, they were 1% high and 2% for 50 bond lengths, and 1% high and 13% for 53 coordination numbers. No formation energy or thermal conductivity was compared.", "properties": {"density": {"bar": "met", "least_change_taken_as_resolved": "12%"}, "Young's modulus": {"bar": "missed, with an error in a change of 21% (23% among films), against a bar of 11% and 64% for predicting no change", "least_change_taken_as_resolved": "26%"}, "refractive index": {"bar": "missed, with an error in a change of 4.1% among films, against a bar of 3.5% and 19% for predicting no change", "least_change_taken_as_resolved": "7%"}, "dielectric constant κ": {"bar": "missed, with an error in a change of 37% (45% among films), against a bar of 15% and 90% for predicting no change", "least_change_taken_as_resolved": "57%"}, "Tauc gap": {"bar": "missed, with an error in a change of 23%, against a bar of 9% and 39% for predicting no change", "least_change_taken_as_resolved": "26%"}, "mean bond length": {"bar": "missed, with an error in a change of 2.7% among films, against a bar of 2% and 22% for predicting no change", "least_change_taken_as_resolved": "4%"}, "mean coordination number": {"bar": "missed, with an error in a change of 13% (15% among films), against a bar of 10% and 69% for predicting no change", "least_change_taken_as_resolved": "17%"}}}, "density_g_per_cm3": {"mean": 9.463, "standard_error": 0.079, "cells": 6}, "youngs_modulus_gpa": {"mean": 148.633, "standard_error": 8.732, "cells": 5}, "refractive_index": {"mean": 2.248, "standard_error": 0.012, "cells": 4}, "static_dielectric_constant": {"mean": 21.76, "standard_error": 1.139, "cells": 4}, "tauc_gap_ev": {"mean": 3.786, "standard_error": 0.058, "cells": 4}, "mean_coordination": {"mean": 6.019, "standard_error": 0.022, "cells": 6}, "mean_bond_length_angstrom": {"mean": 2.118, "standard_error": 0.002, "cells": 6}, "formation_energy_ev_per_atom": {"mean": -3.196, "standard_error": 0.009, "cells": 6}, "reuss_lower_bound_on_youngs_modulus_gpa": 118.918, "neighbours": {"Hf": {"N": {"number": 1.589, "median_distance_angstrom": 2.124}, "O": {"number": 4.503, "median_distance_angstrom": 2.121}}, "Mg": {"N": {"number": 0.533, "median_distance_angstrom": 2.137}, "O": {"number": 4.533, "median_distance_angstrom": 2.039}}, "N": {"Hf": {"number": 3.726, "median_distance_angstrom": 2.124}, "Mg": {"number": 0.095, "median_distance_angstrom": 2.137}}, "O": {"Hf": {"number": 3.134, "median_distance_angstrom": 2.121}, "Mg": {"number": 0.24, "median_distance_angstrom": 2.039}}}, "spectrum": {"note": "Near and below the gap it includes the defect states that so fast a quench leaves.", "photon_energy_ev": [2.8, 3.3, 3.8, 4.3, 4.8, 5.3, 5.8, 6.3, 6.8], "epsilon_2": [0.0, 0.0, 0.029, 0.355, 1.055, 2.179, 3.232, 4.199, 4.766]}, "notes_on_the_results": {"remarks": ["2 of the 6 melts showed Bragg peaks at first, and ended amorphous only when cooled again, faster.", "Cell 3 gave no elastic constants. They came out unstable, which this method's noise can cause.", "HSE06's highest filled and lowest empty levels at Γ, which may be a defect's, lie 3.78, 3.98, 3.93, 3.58 eV apart in the cells. It puts the six levels on each side of the gap 0.87 eV further apart, on average, than r²SCAN does.", "Tauc's line is fitted to the cells' mean r²SCAN spectrum of independent electrons, raised by that much, where α is 30,000 to 200,000 cm⁻¹. α first reaches 10,000 cm⁻¹ at 4.05 eV and 100,000 cm⁻¹ at 4.85 eV.", "The cells' own indices are 2.258, 2.218, 2.276, 2.240, and those cells' mean density is 9.454 g/cm³."]}, "run_times": ["melt and quench on the learned potential PET-MAD-S 1.6 (with VASP's single points, to correct its pressure), 6 runs (95 to 98 atoms): 5,753 to 8,447 s each on 4 vCPUs (AMD EPYC).", "r²SCAN+rVV10 relaxation in VASP, 6 runs (95 to 98 atoms): 296 to 729 s each on 16 vCPUs (AMD EPYC).", "r²SCAN response to a field in VASP, 4 runs (96 to 98 atoms): 1,093 to 2,179 s each on 16 vCPUs (AMD EPYC).", "r²SCAN+rVV10 force constants in VASP, 4 runs (96 to 98 atoms): 425 to 763 s each on 16 vCPUs (AMD EPYC, Intel Xeon).", "r²SCAN+rVV10 elastic constants in VASP, 5 runs (95 to 98 atoms): 997 to 2,513 s each on 16 vCPUs (AMD EPYC).", "HSE06 levels in VASP, 4 runs (96 to 98 atoms): 196 to 354 s each on 16 vCPUs (AMD EPYC, Intel Xeon).", "r²SCAN optical spectrum in VASP, 4 runs (96 to 98 atoms): 511 to 780 s each on 16 vCPUs (AMD EPYC).", "r²SCAN+rVV10 elastic constants in VASP, with no result: 1,072 s on 16 vCPUs (AMD EPYC)."]}